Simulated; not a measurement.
{"formula": "TaNi3Zn2", "space_group": "P4/mmm", "property": "electric field gradients and quadrupole couplings", "method": {"name": "r²SCAN", "program": "our DFT code", "known_error": "In our tests on 74 crystals, 83 quadrupole couplings of various elements lay typically 10% from the measured ones, and within 25% four times in five, though small ones can be far off."}, "notes": ["The gradients are for atoms at rest. Vzz is the tensor's principal value of largest size. A coupling is the size of eQVzz/h, for the isotope's tabulated quadrupole moment Q (Stone, IAEA, INDC(NDS)-0833, 2021). A site's number counts its element's sites in the structure's order.", "Spin–orbit coupling is left out, which can move the gradients at and beside Ta. In our tests it moved some heavy elements' by next to nothing, and Bi's in Bi₂Se₃ by over half."], "caution": "Some of these results are doubtful; see the notes after them.", "values": {"sites": {"Ta": {"Vzz_1e21_V_per_m2": -4.36, "asymmetry": 0.0, "isotope": "181Ta", "quadrupole_coupling_size_MHz": 334, "highest_NQR_line_MHz": 71.7}, "Ni1": {"Vzz_1e21_V_per_m2": -0.35, "asymmetry": 0.0, "isotope": "61Ni", "quadrupole_coupling_size_MHz": 1.36, "highest_NQR_line_MHz": 0.678}, "Ni2": {"Vzz_1e21_V_per_m2": -0.5, "asymmetry": 0.0, "isotope": "61Ni", "quadrupole_coupling_size_MHz": 1.98, "highest_NQR_line_MHz": 0.988}, "Zn": {"Vzz_1e21_V_per_m2": -0.09, "asymmetry": 0.0, "Vzz_axis": "along c", "isotope": "67Zn", "quadrupole_coupling_size_MHz": 0.251, "highest_NQR_line_MHz": 0.075}}}, "structure": {"cell": {"a": 2.758, "c": 9.768}, "sites": [["Ta", "1a", 0, 0, 0], ["Ni", "1d", 0.5, 0.5, 0.5], ["Ni", "2h", 0.5, 0.5, 0.1873], ["Zn", "2g", 0, 0, 0.3439]], "relaxed_in": "r²SCAN", "starting_structure": "a calculated one from the Alexandria database"}, "ground_state": {"method": "r²SCAN", "program": "our DFT code", "energy_above_hull_meV_per_atom": 42, "magnetic_order": "none"}, "notes_on_the_results": {"notes": ["At Zn, a coarser mesh of k-points changes the gradient by 26%.", "The gradient at Ni1 and Ni2 is less sure than the known error says. In our repeats of gradients over 0.3 × 10²¹ V/m² that passed our other checks, our DFT code's and VASP's sizes differed by over a quarter at 17 of 48 sites of Ni and 12 of 44 of Ir, against 4% of all others.", "At Ta, Ni1 and Ni2, a coarser mesh of k-points may change the gradient by up to a quarter, or by 0.04 × 10²¹ V/m² where it is small."]}, "run_times": {"this_property": ["Our DFT code, r²SCAN single point with electric field gradients (6 atoms, 5,292 k-points): 15 s on 16 vCPUs (AMD EPYC).", "Our DFT code, r²SCAN single point with electric field gradients (6 atoms, 2,560 k-points): 25 s on 4 vCPUs (AMD EPYC).", "Together these used 5.7 vCPU-minutes."]}}